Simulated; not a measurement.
{"formula": "Cs3ReO5", "space_group": "Cmcm", "property": "relaxed structure and formation energy", "method": {"name": "r²SCAN", "program": "dft", "known_error": "On oxides and halides in our tests, it missed measured formation enthalpies by 0.07 eV per atom and volumes by 1% on average. Its competing phases and elements may have used one too. Put on one zero, their energies agreed within 0.13 meV per atom in nine of ten, but about one magnetic run in fifty ended in another state."}, "notes": ["A learned potential took the relaxation's first steps, and DFT finished it. No distortion of lower symmetry was looked for, except any that an order of spins or orbitals brings, so the crystal may be unstable against one.", "The values with spin–orbit coupling rest on a further run, with no atom moved. All the others leave it out.", "The hull is built from a list of measured and predicted phases of these elements, in the same method. Most of those were relaxed by a learned potential and then loosely by DFT, which in a few left the potential's cell as it was.", "In our tests the cohesive energies of 22 transition metals missed by 0.4 eV per atom on average, and a compound carries its elements' errors in proportion.", "A label such as Cs1 counts that element's sites, in the structure's order.", "The formation energy is relative to bcc Cs, hcp Re and O₂ molecules.", "The gap in r²SCAN is typically 20 to 30% too narrow, by our tests."], "values": {"formation_energy_eV_per_atom": -1.981, "energy_above_hull_meV_per_atom": 0, "cohesive_energy_eV_per_atom": 4.62, "band_gap_eV": 3.08, "gap_is_direct": true, "least_direct_gap_eV": 3.08, "density_g_per_cm3": 5.66, "volume_Å3_per_atom": 21.66, "magnetic_order": "none", "formation_energy_with_spin_orbit_eV_per_atom": -1.974, "band_gap_with_spin_orbit_eV": 3.03, "least_direct_gap_with_spin_orbit_eV": 3.03, "dimensions_of_bonding": 3, "is_polar": false, "nearest_neighbours_Å": {"Re–O": 1.79, "Cs–O": 2.99}, "neighbours": {"Cs1": "7 O (5 at 2.99 to 3.05 and 2 at 3.51 Å)", "Cs2": "10 O (8 at 3.04 to 3.26 and 2 at 3.81 Å)", "Re": "5 O (3 at 1.79 and 2 at 1.85 Å) [ReO₅ trigonal bipyramid]", "O1": "1 Re at 1.79 Å and 5 Cs (1 at 2.99 and 4 at 3.23 Å)", "O2": "1 Re at 1.79 Å and 6 Cs (3 at 3.01 to 3.04 and 3 at 3.51 to 3.81 Å)", "O3": "1 Re at 1.85 Å and 5 Cs (1 at 3.05, 2 at 3.19 and 2 at 3.26 Å)"}, "shortest_distances_of_other_pairs_Å": {"Cs–Re": 3.86, "Cs–Cs": 3.88}, "lowest_mixture_of_other_formulas": [{"formula": "Cs5ReO6", "space_group": "C2/m", "share_of_atoms": 0.667, "formation_energy_eV_per_atom": -1.765, "structure_is_by_analogy": true}, {"formula": "CsReO4", "space_group": "Pnma", "share_of_atoms": 0.333, "formation_energy_eV_per_atom": -2.056, "structure_is_from": "the Materials Project"}], "energy_above_that_mixture_meV_per_atom": -118}, "structure": {"cell": {"a": 9.739, "b": 8.764, "c": 9.137}, "sites": [["Cs", "4c", 0, 0.1986, 0.25], ["Cs", "8e", 0.2684, 0, 0], ["Re", "4c", 0, 0.7442, 0.25], ["O", "4c", 0, 0.5395, 0.25], ["O", "8f", 0, 0.1587, 0.5772], ["O", "8g", 0.1901, 0.7498, 0.25]], "relaxed_in": "r²SCAN", "before_relaxation": {"source": "a calculated one from the Materials Cloud three-dimensional crystals database, as copied in the data set Massive Atomic Diversity", "space_group": "Cmcm", "cell": {"a": 9.63, "b": 8.705, "c": 9.002}, "sites": [["Cs", "4c", 0, 0.2012, 0.25], ["Cs", "8e", 0.2663, 0, 0], ["Re", "4c", 0, 0.7443, 0.25], ["O", "4c", 0, 0.5375, 0.25], ["O", "8f", 0, 0.1569, 0.5744], ["O", "8g", 0.1928, 0.7496, 0.25]]}}, "notes_on_the_results": {"notes": ["Another structure of this formula, one built by analogy in space group P3_121, lies 9 meV per atom above the crystal.", "The relaxed crystal is itself among the listed phases, one built by analogy with a form of Cs₃IO₅.", "No moments survive from a start with parallel spins.", "The band gap is direct, at Γ. The valence bands are as high at a point near k = (0, 0.33, 0), to within 0.01 eV. Here k is in the reciprocal axes of the conventional cell."]}, "run_times": {"relaxation_and_ground_state": ["r²SCAN single point, 3 runs (18 atoms): from 8 s (16 k-points) to 19 s (32 k-points, spin-polarised) on 4 vCPUs (AMD EPYC), summing to 44 s.", "r²SCAN relaxation (18 atoms, 32 k-points, 6 steps): 9 s on 16 vCPUs (AMD EPYC).", "r²SCAN single point with band energies (18 atoms, 32 k-points, bands at 55 k-points): 10 s on 16 vCPUs (AMD EPYC).", "r²SCAN single point with band energies (18 atoms, 32 k-points, bands at 11 k-points): 13 s on 4 vCPUs (AMD EPYC).", "r²SCAN+SOC single point with band energies (18 atoms, 16 k-points, bands at 10 k-points): 15 s on 16 vCPUs (AMD EPYC).", "Together these used 13 vCPU-minutes."]}}